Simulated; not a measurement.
{"reaction": "[Cu(H₂O)₄]⁺ + C₆H₄N₃⁻ ⇌ [Cu(C₆H₄N₃)(H₂O)] + 3 H₂O", "what": "Binding of C₆H₄N₃⁻, to give Cu(I) with 1 × benzotriazole, at a net charge of 0", "ligand": {"name": "benzotriazole", "as_a_neutral_molecule": "C₆H₅N₃", "SMILES_without_its_movable_protons,_and_with_its_donors_numbered": "c12ccccc1[n-:1][n:2][n:3]2"}, "about": "An equilibrium in water at 25 °C and infinite dilution, of the sort that decides what wet etches, cleans and polishes dissolve and keep in solution. A complex here has one central atom, and is given in its lowest form found, with whatever number of bound waters that has. Ions and ligands are crossed to fill series, so many of these species would really precipitate, polymerise or react further, or form too slowly to be seen, and none of that is considered.", "series": ["Binding of C₆H₄N₃⁻, to give M(I) with 1 × benzotriazole, at a net charge of 0", "Binding of L, with a charge of −1, to give Cu(I) with 1 × L, at a net charge of 0", "Binding of C₆H₄N₃⁻, to give Cu(I) with n × benzotriazole, at a net charge of +1 − n"], "method": {"solvent": "There are two models of the water, both inside a continuum. The fuller one gives each solute 12 explicit outer waters, beyond any that are bound to its centre. The other has no outer waters. The continuum has no hydrogen bonds, and hydrates small or highly charged ions too weakly, so without outer waters a reaction that neutralises charge is often too favourable by many powers of ten.", "structures": "The learned potential OrbMol-v2, with a cheap continuum and corrections from DFT, searched the number of bound waters, the donors, the protons' places, the shape and the conformation. The lowest forms were then relaxed in B3LYP-D4 by PySCF, in C-PCM water with SMD's radii, with def2-SVP on H to F, def2-TZVP on heavier atoms (less the main groups' f functions), and diffuse functions on N, chalcogens and halogens. They were ranked by their free energy in ωB97M-V, the main method, less 8 kJ/mol for each bound water, which is our estimate of its gain from outer waters. The lowest was given outer waters, as were any close second and any likely form with one or two more bound waters, which may last only among outer ones. The lowest of those was then taken, by that method and the potential's vibrations, or by DFT's own where those were in doubt. It's used in every method. The model with no outer waters uses the form from which that cluster was begun, which needn't be its own lowest. Except under its clusters, a species is described below as it is with no outer waters.", "outer_waters": "The learned potential searched about 250 arrangements of the outer waters on that form, and B3LYP-D4 relaxed the whole of the likeliest cluster in which the solute keeps its protons and ligands. Its vibrations are from one-sided differences of DFT's forces, less the potential's estimate of their anharmonic error. A solute X has the chemical potential of X(H₂O)₁₂, less that of (H₂O)₁₂ at a twelfth of the liquid's concentration. One minimum so stands for the liquid's many arrangements. Bound waters may come off as it relaxes, which leaves more than 12 outer ones, and those further ones are subtracted at water's own chemical potential. The solute's conformation isn't searched again among the waters, so it may keep an inner hydrogen bond that they would really open. A free ligand, or an ion with only water's ligands, usually has the mean of two or three independent searches. Any CCSD(T) value with outer waters is ωB97M-V's, plus what CCSD(T) changes in the reaction without them, in which each proton is for this counted as H₃O⁺ less H₂O. There is none if a species has another form among the waters.", "free_energies": "All methods share the terms for nuclear motion: a rigid rotor with B3LYP-D4's unscaled harmonic vibrations, from differences of its forces, with Grimme's free-rotor entropy for modes under about 100 cm⁻¹. Small imaginary wavenumbers, which waters' nearly free turns often give, count as real. The terms include the spin's multiplicity and the symmetry number, which for a complex and its clusters is that of its donors on the nearest ideal polyhedron, halved if it's chiral and its ligand isn't. A linear complex has the whole molecule's, if that is larger. Other forms, conformers and orbital degeneracy aren't counted. Solutes are at 1 mol/L, and water is the pure liquid.", "energies": "Final energies are single points by PySCF, in the def2-TZVPD basis with density fitting, in SMD's continuum of water at 25 °C, with SMD18's radii for Br and I and at least 2 Å for each metal. Elements past Kr have def2's scalar-relativistic core potentials, and there is no other relativity, no spin–orbit coupling and no counterpoise correction. The second continuum is C-PCM, with 1.2 times the van der Waals radii (1.32 Å for H, and at least 2.4 Å for metals) and no surface tensions. The values in a vacuum are on the same structures. There most ions with two or more negative charges don't bind their last electrons, which only the basis holds in. CCSD(T) is a composite estimate of its basis limit in a vacuum, with ωB97M-V's solvation energy added: Hartree–Fock in quadruple zeta, MP2's correlation extrapolated from triple and quadruple zeta (both by PySCF), and Psi4's DLPNO-CCSD(T) less its local MP2 in triple zeta, with its normal cut-offs, but for a tight one on pairs and looser ones on triples. The bases are jun-cc-pV(n+d)Z for H, B to F and Al to Cl, cc-pwCVnZ for the d block, and aug-cc-pwCVnZ less its highest diffuse shell for the heavier p block, with core potentials from Cu on. The d block's outer cores and the heavier p block's d shells are correlated, and other cores are frozen. On 14 small reactions of ours, the local approximation was 0.014 eV (0.6% of their mean size) from canonical CCSD(T) on average, and at most 0.04 eV (3%), and bound every complex a little too weakly.", "water": "With outer waters, a water molecule's chemical potential is the step from (H₂O)₁₂ to (H₂O)₁₃, by the means of about 16 searches of each. Without them, it's that of one molecule in the continuum, at 55.34 mol/L.", "properties": "Charges, spins and Wiberg's bond orders are of ωB97M-V's orbitals in SMD, in intrinsic atomic orbitals that are built on the free atoms' Hartree–Fock orbitals. The frontier levels are that calculation's too, where the lowest empty one is often a diffuse state, and the dipole is about the centre of mass.", "tests": "Of 464 species that were searched again with twice the starts, 13 came out over 14 kJ/mol lower with outer waters, which is 2.5 powers of ten in a constant, and 13 as much higher. The largest fall was 25 kJ/mol. Of 925 searches of outer waters on ions that had several, 1 ended over 25 kJ/mol above their middle one, or the lower of two. Such a stray is left out, but wouldn't be noticed in a complex with a ligand, which nearly always has only one. In 189 reactions with no outer waters, ωB97M-V/def2-QZVPPD was 2.9 kJ/mol from the main method on average (4.2% of their free energies' mean size). In 189 reactions with no outer waters, ωB97M-V by Psi4 was 0.9 kJ/mol from the main method on average (1.3% of their free energies' mean size).", "runs": "The runs below include those on rival forms, whose warnings needn't apply to the forms that are used."}, "results": [{"model": "with 12 outer waters", "equation": "[Cu(H₂O)₄]⁺ + C₆H₄N₃⁻ ⇌ [Cu(C₆H₄N₃)(H₂O)] + 3 H₂O", "known_error": "Against 553 binding constants that were measured, or follow from measured constants, ωB97M-V's values with 12 outer waters were 2.5 powers of ten off on average (50% of their mean size), with a mean error of +1.8. The other methods' average misses were: PBE0-D3(BJ) 3.3, r²SCAN-D4 2.9, CCSD(T) 2.5 (on 131). Between like-charged cases that differ only in the ion or the ligand, the 2741 changes were off by 67% of their measured mean size, and 92% of the 1754 of a power of ten or more had the right sign. Within one oxidation state, the 2708 changes were off by 67% of their measured mean size, and 92% of the 1736 of a power of ten or more had the right sign. The check of ωB97M-V, whose marks were 2 powers of ten, 50% and 85%, was missed. For the 270 with a ligand that we class, like this one, as binding by one donor, the mean error was +0.3, with a standard deviation of 1.9. For the 47 with this case's charges, the mean error was +0.0, with a standard deviation of 2.1. For the 5 with this ion, the mean error was −1.1, with a standard deviation of 1.3. Too few have this ligand to give an error for those.", "scatter": "Independent searches of one solute's outer waters scatter by about 6 kJ/mol, which here is a standard deviation of about 1.4 in the value.", "log₁₀ K of binding": {"ωB97M-V": 7.1, "PBE0-D3(BJ)": 9.9, "r²SCAN-D4": 10.0, "CCSD(T)": 11.4}, "agreement": "The 4 methods agree in sign, and span 4.3, or 61% of ωB97M-V's value. They share the structures and the model of the water, whose errors aren't in that spread."}, {"model": "with no outer waters", "equation": "[Cu(H₂O)₄]⁺ + C₆H₄N₃⁻ ⇌ [Cu(C₆H₄N₃)(H₂O)] + 3 H₂O", "known_error": "Against 553 binding constants that were measured, or follow from measured constants, ωB97M-V's values with no outer waters were 9.3 powers of ten off on average (185% of their mean size), with a mean error of +9.3. The other methods' average misses were: PBE0-D3(BJ) 10.0, r²SCAN-D4 10.1, LC-ωPBE-D3(BJ) 10.4, CCSD(T) 9.1 (on 188). Between like-charged cases that differ only in the ion or the ligand, the 2741 changes were off by 121% of their measured mean size, and 93% of the 1754 of a power of ten or more had the right sign. Within one oxidation state, the 2708 changes were off by 120% of their measured mean size, and 93% of the 1736 of a power of ten or more had the right sign. The check of ωB97M-V, whose marks were 2 powers of ten, 50% and 85%, was missed. For the 270 with a ligand that we class, like this one, as binding by one donor, the mean error was +6.9, with a standard deviation of 5.1. For the 47 with this case's charges, the mean error was +7.4, with a standard deviation of 4.2. For the 5 with this ion, the mean error was +1.9, with a standard deviation of 2.8. Too few have this ligand to give an error for those.", "log₁₀ K of binding": {"ωB97M-V": 11.8, "PBE0-D3(BJ)": 13.4, "r²SCAN-D4": 13.6, "LC-ωPBE-D3(BJ)": 14.4, "CCSD(T)": 16.1}, "agreement": "The 5 methods agree in sign, and span 4.3, or 36% of ωB97M-V's value. They share the structures and the model of the water, whose errors aren't in that spread.", "in_another_continuum": {"ωB97M-V in C-PCM": 10.8}}], "free_energy's_parts_kJ_per_mol": {"ωB97M-V energy in a vacuum": -366.4, "ωB97M-V SMD solvation": 323.7, "B3LYP-D4 nuclear motion, with spin and symmetry": -24.9, "total with no outer waters": -67.5, "ωB97M-V change to the model with outer waters": 26.8, "total with 12 outer waters": -40.7}, "species": [{"species": "[Cu(H₂O)₄]⁺", "spin": "singlet", "coordination_number": 4, "shape": "tetrahedral", "bonds_to_the_centre": [{"donor": "H₂O", "B3LYP-D4_lengths_Å": [2.13, 2.135, 2.158, 2.171], "ωB97M-V_bond_orders": [0.12, 0.11, 0.1, 0.1]}], "ωB97M-V_charges_e": {"Cu": 0.76, "H₂O, on average": 0.06}, "most_positive_proton": {"on": "O", "ωB97M-V_charge_e": 0.43, "B3LYP-D4_bond_length_Å": 0.97}, "ωB97M-V_levels_eV": {"highest filled": -8.526, "lowest empty": 0.333}, "ωB97M-V_dipole_D": 4.19, "ωB97M-V_SMD_solvation_energy_kJ_per_mol": -285.2, "CCSD_T1_diagnostic": 0.0129, "B3LYP-D4_zero_point_energy_kJ_per_mol": 247.7, "B3LYP-D4_symmetric_stretch_of_the_bonds_to_the_centre_cm⁻¹": 277, "symmetry_number": 12, "searched": {"relaxations by the learned potential": 264, "constitutions ranked by DFT": 9, "forms that DFT began to relax": 6}, "other_forms": [{"form": "[Cu(H₂O)₃]⁺", "spin": "singlet", "shape": "T-shaped", "donors": {"H₂O": 3}, "free_energy_above_it_with_no_outer_waters_kJ_per_mol": {"ωB97M-V": -3.2, "PBE0-D3(BJ)": -3.8, "r²SCAN-D4": -4.4, "LC-ωPBE-D3(BJ)": -6.5}}, {"form": "[Cu(H₂O)₂]⁺", "spin": "singlet", "shape": "linear", "donors": {"H₂O": 2}, "free_energy_above_it_with_no_outer_waters_kJ_per_mol": {"ωB97M-V": -0.9, "PBE0-D3(BJ)": -2.3, "r²SCAN-D4": 0.8, "LC-ωPBE-D3(BJ)": -6.2}}], "forms_compared_with_outer_waters": {"about": "Each is from its own search, and as DFT left it. Their free energies are by ωB97M-V and the learned potential's vibrations, and are unsure by about 10 kJ/mol. ", "forms": [{"form": "[Cu(H₂O)₄]⁺", "spin": "singlet", "shape": "tetrahedral", "donors": {"H₂O": 4}, "free_energy_kJ_per_mol": 0}, {"form": "[Cu(H₂O)₃]⁺", "spin": "singlet", "shape": "trigonal planar", "donors": {"H₂O": 3}, "free_energy_kJ_per_mol": 6}]}, "its_clusters_with_outer_waters": [{"hydrogen_bonds_given_to_the_outer_waters": 8, "hydrogen_bonds_taken_from_them": 4, "ωB97M-V_charge_on_them_e": 0.31, "B3LYP-D4_bonds_to_the_centre_Å": {"H₂O": [2.062, 2.175, 2.176, 2.201]}, "ωB97M-V_chemical_potential_less_that_with_no_outer_waters_kJ_per_mol": -1.8}, {"hydrogen_bonds_given_to_the_outer_waters": 8, "hydrogen_bonds_taken_from_them": 4, "ωB97M-V_charge_on_them_e": 0.32, "B3LYP-D4_bonds_to_the_centre_Å": {"H₂O": [2.064, 2.183, 2.183, 2.208]}, "ωB97M-V_chemical_potential_less_that_with_no_outer_waters_kJ_per_mol": -3.8}]}, {"species": "C₆H₄N₃⁻", "spin": "singlet", "ωB97M-V_most_negative_donor's_charge_e": -0.39, "ωB97M-V_levels_eV": {"highest filled": -8.042, "lowest empty": 1.337}, "ωB97M-V_dipole_D": 9.48, "ωB97M-V_SMD_solvation_energy_kJ_per_mol": -246.2, "CCSD_T1_diagnostic": 0.0124, "B3LYP-D4_zero_point_energy_kJ_per_mol": 244.1, "symmetry_number": 2, "searched": {"relaxations by the learned potential": 176, "constitutions ranked by DFT": 1, "forms that DFT began to relax": 2}, "its_clusters_with_outer_waters": [{"hydrogen_bonds_given_to_the_outer_waters": 0, "hydrogen_bonds_taken_from_them": 5, "ωB97M-V_charge_on_them_e": -0.36, "ωB97M-V_chemical_potential_less_that_with_no_outer_waters_kJ_per_mol": -1.6}, {"hydrogen_bonds_given_to_the_outer_waters": 0, "hydrogen_bonds_taken_from_them": 5, "ωB97M-V_charge_on_them_e": -0.35, "ωB97M-V_chemical_potential_less_that_with_no_outer_waters_kJ_per_mol": -9.4}, {"hydrogen_bonds_given_to_the_outer_waters": 0, "hydrogen_bonds_taken_from_them": 4, "ωB97M-V_charge_on_them_e": -0.36, "ωB97M-V_chemical_potential_less_that_with_no_outer_waters_kJ_per_mol": -2.5}]}, {"species": "[Cu(C₆H₄N₃)(H₂O)]", "spin": "singlet", "coordination_number": 2, "shape": "linear", "opposite_each_other": ["H₂O and ring N (like atom 1) of C₆H₄N₃"], "bonds_to_the_centre": [{"donor": "ring N (like atom 1) of C₆H₄N₃", "B3LYP-D4_lengths_Å": [1.868], "ωB97M-V_bond_orders": [0.33]}, {"donor": "H₂O", "B3LYP-D4_lengths_Å": [1.922], "ωB97M-V_bond_orders": [0.19]}], "ωB97M-V_charges_e": {"Cu": 0.7, "C₆H₄N₃": -0.81, "H₂O": 0.11}, "most_positive_proton": {"on": "O", "ωB97M-V_charge_e": 0.447, "B3LYP-D4_bond_length_Å": 0.973}, "ωB97M-V_levels_eV": {"highest filled": -8.424, "lowest empty": 0.627}, "ωB97M-V_dipole_D": 13.32, "ωB97M-V_SMD_solvation_energy_kJ_per_mol": -115.3, "CCSD_T1_diagnostic": 0.0157, "B3LYP-D4_zero_point_energy_kJ_per_mol": 314.5, "symmetry_number": 1, "searched": {"relaxations by the learned potential": 660, "constitutions ranked by DFT": 39, "forms that DFT began to relax": 13}, "other_forms": [{"form": "[Cu(C₆H₄N₃)(H₂O)]", "spin": "singlet", "shape": "linear", "donors": {"ring N (like atom 2) of C₆H₄N₃": 1, "H₂O": 1}, "free_energy_above_it_with_no_outer_waters_kJ_per_mol": {"ωB97M-V": 7.5, "PBE0-D3(BJ)": 6.9, "r²SCAN-D4": 4.7, "LC-ωPBE-D3(BJ)": 8.6}}, {"form": "[Cu(C₆H₅N₃)(OH)]", "spin": "singlet", "shape": "linear", "donors": {"ring N (like atom 1) of C₆H₅N₃": 1, "OH": 1}, "the_ligands'_movable_protons_are_on": {"ring N (like atom 1)": 1}, "free_energy_above_it_with_no_outer_waters_kJ_per_mol": {"ωB97M-V": 13.5, "PBE0-D3(BJ)": 9.2, "r²SCAN-D4": 1.0, "LC-ωPBE-D3(BJ)": 4.8}}], "B3LYP-D4_harmonic_wavenumbers_cm⁻¹": "60i 51 64 134 152 225 259 282 438 443 446 460 554 589 638 655 682 769 797 798 880 921 979 1012 1017 1069 1124 1144 1146 1261 1287 1311 1347 1429 1474 1519 1584 1625 1665 3179 3188 3196 3202 3734 3798", "B3LYP-D4_atoms_Å": "Cu 0.000 0.000 0.000; C -0.931 0.301 -3.941; C -1.423 -0.242 -5.147; C -1.844 -1.563 -5.122; C -1.784 -2.342 -3.932; C -1.302 -1.820 -2.741; C -0.874 -0.478 -2.762; N -0.356 0.345 -1.801; N -0.118 1.544 -2.366; N -0.449 1.547 -3.635; H -1.468 0.358 -6.059; H -2.232 -2.023 -6.034; H -2.128 -3.379 -3.964; H -1.256 -2.417 -1.827; O 0.346 -0.399 1.848; H -0.191 0.096 2.491; H 1.269 -0.295 2.140", "forms_compared_with_outer_waters": {"about": "Each is from its own search, and as DFT left it. Their free energies are by ωB97M-V and the learned potential's vibrations, and are unsure by about 10 kJ/mol. ", "forms": [{"form": "[Cu(C₆H₄N₃)(H₂O)]", "spin": "singlet", "shape": "linear", "donors": {"ring N (like atom 1) of C₆H₄N₃": 1, "H₂O": 1}, "free_energy_kJ_per_mol": 0}, {"form": "[Cu(C₆H₄N₃)(H₂O)]", "spin": "singlet", "shape": "linear", "donors": {"ring N (like atom 2) of C₆H₄N₃": 1, "H₂O": 1}, "free_energy_kJ_per_mol": 4}]}, "its_clusters_with_outer_waters": [{"hydrogen_bonds_given_to_the_outer_waters": 2, "hydrogen_bonds_taken_from_them": 3, "ωB97M-V_charge_on_them_e": -0.01, "B3LYP-D4_bonds_to_the_centre_Å": {"ring N (like atom 1) of C₆H₄N₃": [1.877], "H₂O": [1.909]}, "ωB97M-V_chemical_potential_less_that_with_no_outer_waters_kJ_per_mol": -7.6}], "the_first_cluster's_B3LYP-D4_atoms_Å": "Cu 0.000 0.000 0.000; C -1.391 -0.403 -3.823; C -2.027 -1.096 -4.875; C -2.538 -2.348 -4.581; C -2.429 -2.917 -3.279; C -1.807 -2.248 -2.237; C -1.285 -0.972 -2.530; N -0.626 -0.052 -1.769; N -0.350 1.000 -2.550; N -0.792 0.822 -3.774; H -2.109 -0.658 -5.872; H -3.040 -2.923 -5.363; H -2.851 -3.910 -3.103; H -1.722 -2.681 -1.239; O 0.837 0.247 1.697; H 0.373 0.989 2.196; H 1.728 0.650 1.476; O 3.790 2.385 -3.947; H 3.189 3.003 -4.433; H 3.855 1.598 -4.510; O -2.382 2.667 1.100; H -1.938 2.926 0.251; H -2.756 1.790 0.927; O 1.821 3.977 1.848; H 2.244 4.685 2.357; H 1.677 4.341 0.941; O 1.414 4.476 -0.794; H 1.390 5.101 -1.561; H 1.807 3.642 -1.155; O 2.040 4.162 -5.062; H 2.295 4.540 -5.918; H 1.155 3.739 -5.212; O 3.015 1.593 0.922; H 2.805 1.696 -0.035; H 2.740 2.450 1.317; O -1.454 4.988 -3.490; H -1.448 4.460 -2.660; H -1.181 4.343 -4.180; O 1.132 5.980 -3.088; H 1.577 5.429 -3.769; H 0.180 5.758 -3.220; O -0.260 2.376 2.832; H -1.043 2.521 2.245; H 0.414 3.024 2.526; O -1.098 3.423 -1.184; H -0.817 2.608 -1.657; H -0.239 3.849 -0.937; O 2.246 2.042 -1.725; H 1.378 1.726 -2.058; H 2.833 2.105 -2.520; O -0.448 3.067 -5.286; H -0.589 2.193 -4.811; H -0.821 2.954 -6.173"}], "run_times": ["a search by a learned potential (OrbMol-v2, with a cheap continuum), with single points by B3LYP-D4 in C-PCM water in PySCF, 3 runs (3 to 16 atoms): 18 to 128 s each on 8 vCPUs (AMD EPYC).", "relaxation of the likeliest forms by B3LYP-D4 in C-PCM water, in PySCF, 3 runs (3 to 13 atoms): 17 to 305 s each on 4 vCPUs (AMD EPYC).", "a search by a learned potential (OrbMol-v2, with a cheap continuum), with single points and forces by B3LYP-D4 in C-PCM water in PySCF (13 atoms): 83 s on 8 vCPUs (AMD EPYC).", "vibrations by B3LYP-D4 in C-PCM water, in PySCF, 5 runs (3 to 13 atoms): 5 to 371 s each on 4 vCPUs (AMD EPYC).", "def2-TZVPD single points in PySCF, in four functionals in SMD water, and in ωB97M-V also in C-PCM and a vacuum, 8 runs (3 to 17 atoms): 11 to 643 s each on 4 vCPUs (AMD EPYC, Intel Xeon).", "a search of outer waters by a learned potential (OrbMol-v2, with a cheap continuum), 10 runs (46 to 56 atoms): 643 to 1,657 s each on 32 vCPUs (AMD EPYC).", "relaxation with outer waters by B3LYP-D4 in C-PCM water, in PySCF, 10 runs (46 to 56 atoms): 387 to 1,087 s each on 16 vCPUs (AMD EPYC, Intel Xeon).", "def2-TZVPD single points in PySCF, in three functionals in SMD water, 7 runs (46 to 49 atoms): 637 to 1,036 s each on 16 vCPUs (AMD EPYC).", "vibrations with outer waters by B3LYP-D4 in C-PCM water, in PySCF, 12 runs (49 to 53 atoms): 1,008 to 2,080 s each on 32 vCPUs (AMD EPYC, Intel Xeon).", "a search by a learned potential (OrbMol-v2, with a cheap continuum), with single points by B3LYP-D4 in C-PCM water in PySCF (20 atoms): 279 s on 16 vCPUs (Intel Xeon).", "relaxation of the likeliest forms by B3LYP-D4 in C-PCM water, in PySCF, 2 runs (20 to 23 atoms): 605 to 707 s each on 8 vCPUs (AMD EPYC).", "a search by a learned potential (OrbMol-v2, with a cheap continuum), with single points and forces by B3LYP-D4 in C-PCM water in PySCF, 2 runs (20 to 23 atoms): 402 to 578 s each on 16 vCPUs (AMD EPYC, Intel Xeon).", "vibrations by B3LYP-D4 in C-PCM water, in PySCF, 3 runs (17 atoms): 224 to 307 s each on 16 vCPUs (AMD EPYC).", "a search for forms with more bound waters by a learned potential (OrbMol-v2, with a cheap continuum), with single points by B3LYP-D4 in C-PCM water in PySCF (23 atoms): 185 s on 8 vCPUs (AMD EPYC).", "def2-TZVPD single points in PySCF, in three functionals in SMD water, 3 runs (53 to 56 atoms): 966 to 1,167 s each on 32 vCPUs (AMD EPYC)."]}